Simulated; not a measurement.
{"formula": "RuAlSi", "space_group": "P-1", "property": "optical response and colour of a metal", "method": {"name": "r²SCAN", "program": "dft", "known_error": "In our tests on 21 metals, its reflectance near 633 nm missed the measured one by 4 percentage points in the median, but by 19 to 28 in copper, TiN and AuAl₂, and in an earlier test by 38 in VN."}, "notes": ["The spectrum is that of independent particles, without local fields or spin–orbit coupling. The free electrons' damping isn't calculated, but taken as 0.1 eV. The transitions between bands are smeared by 0.1 eV, and their lifetimes, which would smooth peaks and dips, are left out.", "A reflectance is a flat surface's at normal incidence, and the colour is that of its mirror reflection in daylight. They and ε are means over polarisations. The film is free-standing and has that mean ε, and the sunlight is AM1.5G. The sphere is far smaller than the wavelength, and a value for a range is a mean over photon energy.", "The lowest plasmon is taken as the first energy at which ε₁ rises through zero with an ε₂ under 2, or under 5 if that zero is sharp. The strongest peak of energy loss can lie far higher. Over 8 eV ε₁ often grazes zero, so the plasmon can be many eV wide, and another zero could have counted. Its energy hasn't been tested against measurement."], "structure": {"cell": {"a": 4.481, "b": 4.5, "c": 4.554, "alpha": 94.29, "beta": 94.62, "gamma": 119.48}, "sites": [["Ru", "2i", 0.2228, 0.2159, 0.2737], ["Al", "2i", 0.1148, 0.4443, 0.7608], ["Si", "2i", 0.4322, 0.1142, 0.7583]], "relaxed_in": "r²SCAN", "starting_structure": "a calculated one from the Alexandria database"}, "values": {"unscreened_plasma_energy_of_free_electrons_eV": 1.77, "least_unscreened_plasma_energy_over_polarisations_eV": 1.52, "polarisation_of_plasmon_and_onset": "in the direction in which the crystal conducts best", "lowest_plasmon_eV": 21.49, "interband_onset_eV": 0.56, "reflectance_percent": {"450 nm": 47, "550 nm": 45, "633 nm": 44, "650 nm": 44}, "permittivity_at_633_nm": {"ε1": 19, "ε2": 11}, "interband_ε2": {"0.5 eV": 0.09, "0.75 eV": 4.9, "1 eV": 5.0, "1.25 eV": 7.4, "1.5 eV": 12, "2 eV": 11, "3 eV": 19, "5 eV": 18}, "colour_CIELAB": {"L*": 73, "a*": 0, "b*": -2, "C*": 2}, "sunlight_absorbed_by_an_opaque_piece_percent": 56, "daylight_through_a_10_nm_film_percent": 26, "width_of_hyperbolic_range_eV": 0.0, "absorption_of_a_small_sphere_in_water_um2_per_um3": {"400 to 700 nm": 5.4, "700 to 1350 nm": 1.7}, "mean_interband_ε2_from_800_to_2500_nm": 5.9}, "ground_state": {"method": "r²SCAN", "program": "dft", "energy_above_hull_meV_per_atom": 101, "magnetic_order": "none"}, "notes_on_the_results": {"notes": ["The free electrons' plasma energy is 1.77 eV (2.0 at 56° from b, 1.8 at 22° from a and 1.5 at 31° from c). The plasmon is given for light polarised in the direction in which the crystal conducts best. That polarisation's ε₁ first rises through zero at 0.37 eV, but with an ε₂ of 7.3 that is too damped to count as a plasmon. The lowest zero that is sharp, or has little loss, is the plasmon at 21.49 eV.", "Up to 8 eV, the mean ε₂ of the transitions between bands has local peaks of 20 at 3.1 eV and 19 at 5.6 eV. For light polarised in the direction in which the crystal conducts best, the ε₂ of the transitions between bands first reaches 1 at 0.56 eV. A clear window, in which it stays under 1 just above the plasmon, is looked for only where the plasmon lies under 5 eV.", "At 633 nm, depending on the polarisation, the reflectance runs from 40 to 48%, a contrast of 8 points.", "The absorption of a small sphere of it in water has no strong, clear peak between 0.5 and 5 eV, but rises to 25 μm² per μm³ by 5 eV. The sphere's plasmon needs ε₁ near −3.5 and a small ε₂.", "From 5.28 eV to 5.74 eV, ε₁ is negative for one polarisation and positive for another, and that is the widest of several such stretches. But to count as hyperbolic it has to be larger in size than ε₂ in both, and no such range is 0.05 eV wide. Within that stretch it comes nearest at 5.62 eV, where ε is −2.2 + 17i at 40° from c and 3.3 + 24i at 49° from a."]}, "run_times": {"this_property": ["r²SCAN single point with independent-particle optics (6 atoms, 960 k-points, 480-point k-mesh for the optics, 60 bands, k·p interpolation between the k-points): 48 s on 16 vCPUs (Intel Xeon)."]}}